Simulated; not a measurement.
{"formula": "MnPdPtO6", "space_group": "P-31c", "property": "magnetic ground state among collinear orders", "method": {"name": "r²SCAN", "program": "dft", "known_error": "On insulators without a U in our tests, it told rightly whether a magnet has a net moment or is an antiferromagnet in 124 of 135, missed measured ordered moments by 0.4 μB on average, and gave an order to 9 of 22 that really have none. Its competing phases and elements may have used any of our builds. Put on one zero, their energies agreed within 0.13 meV per atom in nine of ten, but about one magnetic run in fifty ended in another state."}, "notes": ["The moments are spins alone, and a site's is that within a sphere whose radius is about 0.4 of its atom's shortest bond.", "The values with spin–orbit coupling rest on a further run, with no atom moved and the spins started along c. All the others leave it out."], "caution": "Some of these results are doubtful; see the notes after them.", "structure": {"cell": {"a": 5.022, "c": 8.227}, "sites": [["Mn", "2b", 0, 0, 0], ["Pd", "2c", "1/3", "2/3", 0.25], ["Pt", "2d", "2/3", "1/3", 0.25], ["O", "12i", -0.0001, 0.3311, 0.6198]], "relaxed_in": "r²SCAN", "starting_structure": "a calculated one from the Alexandria database"}, "values": {"magnetic_order": "antiferromagnetic", "kind_of_order_is_decided_in_this_method": true, "net_moment_μB_per_formula_unit": 0.0, "site_moments_μB": {"Mn": [2.45, -2.45], "O": [0.03, -0.03]}, "with_spin_orbit": {"sizes_of_spin_moments_μB": {"Mn": 2.45}}, "without_it_on_the_same_k_points": {"sizes_of_spin_moments_μB": {"Mn": 2.45}}, "list_of_orders": [{"order": "spins opposed in half of the Mn–Mn pairs at 4.11 Å and 2/3 at 5.02 Å", "energy_meV_per_magnetic_atom": -24}, {"order": "the ground state's order (spins opposed in all of the Mn–Mn pairs at 4.11 Å and 2/3 at 5.02 Å)", "energy_meV_per_magnetic_atom": -23}, {"order": "spins opposed in none of the Mn–Mn pairs at 4.11 Å and 2/3 at 5.02 Å", "energy_meV_per_magnetic_atom": -18.1}, {"order": "spins opposed in all of the Mn–Mn pairs at 4.11 Å and none at 5.02 Å", "energy_meV_per_magnetic_atom": -17.9}, {"order": "parallel spins", "energy_meV_per_magnetic_atom": 0}]}, "ground_state": {"method": "r²SCAN", "program": "dft", "energy_above_hull_meV_per_atom": 139}, "notes_on_the_results": {"notes": ["By their coarse meshes of k-points, the list's energies can be several meV off.", "Spins are opposed in all of the Mn–Mn pairs at 4.11 Å and in 2/3 at 5.02 Å. The spins form alternating (102) layers, 3.0 Å apart.", "No state is clearly lower than this one, of those found from 14 collinear starts. The list's distances and energies, per Mn, are from rougher runs with fewer k-points, on the structure relaxed from parallel spins. With the full k-points, and relaxed only where that promised a gain, this state lies 23 meV per Mn below parallel spins. Relaxing this order promised next to no gain, so its structure is the one to which the parallel start relaxed. The list leaves out further states, from −17.0 up.", "By our own fit to the orders' energies, the couplings compete. So a non-collinear order, which this search leaves out, is likely to be lower.", "The ground state's band edges weren't searched for again with spin–orbit coupling, so its gap with that may be too wide.", "Without a U, the gap in r²SCAN of a compound with moments on an open d shell can be several times too narrow."]}}